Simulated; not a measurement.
{"formula": "Na2ZrSi4O11", "space_group": "C2/c", "property": "spin–orbit splittings at the band edges", "method": {"name": "r²SCAN with spin–orbit coupling", "program": "dft", "known_error": "In our tests on 11 semiconductors with no atom heavier than tellurium, r²SCAN's split-off energies were typically 5% under the measured ones (in Carrier and Wei, arXiv:cond-mat/0403409), while its gaps are usually too narrow, and its spin splittings have had only one test against measurement (Sakano et al., arXiv:1205.3005)."}, "notes": ["The bands, and so the gap, were made self-consistent with spin–orbit coupling, with no atom moved.", "The crystal has an inversion, which with time reversal keeps every level twofold, so no band's spins are split.", "Coordinates of k are in the reciprocal axes of the conventional cell.", "The remaining notes are on the crystal's structure and ground state.", "The gap in r²SCAN is typically 20 to 30% too narrow, by our tests."], "values": {"r²SCAN_gap_without_the_coupling_eV": 5.29, "r²SCAN_gap_with_the_coupling_eV": 5.29, "valence_top_at": "zone-boundary point k = (1, 0, 0)", "conduction_bottom_at": "Γ", "valence_spin_splitting_meV": 0, "valence_spin_splitting_coefficient_α_eV_Å": 0, "conduction_spin_splitting_meV": 0, "conduction_spin_splitting_coefficient_α_eV_Å": 0}, "structure": {"cell": {"a": 11.061, "b": 10.128, "c": 8.582, "beta": 100.43}, "sites": [["Na", "4e", 0, 0.5752, 0.25], ["Na", "4e", 0, 0.8928, 0.25], ["Zr", "4c", 0.25, 0.25, 0], ["Si", "8f", 0.0503, 0.2837, 0.4279], ["Si", "8f", 0.2356, 0.0711, 0.3607], ["O", "4e", 0, 0.3402, 0.25], ["O", "8f", 0.0553, 0.2691, 0.9678], ["O", "8f", 0.1162, 0.1419, 0.4162], ["O", "8f", 0.1428, 0.4, 0.5043], ["O", "8f", 0.2102, 0.0845, 0.8528], ["O", "8f", 0.2393, 0.3665, 0.8019]], "relaxed_in": "r²SCAN", "starting_structure": "a measured one from the Crystallography Open Database"}, "ground_state": {"method": "r²SCAN", "program": "dft", "energy_above_hull_meV_per_atom": 0, "magnetic_order": "none"}, "notes_on_the_results": {"notes": ["Without the coupling, neither edge is a threefold level that lies clear of the other bands, so no split-off energy is given."]}, "run_times": {"this_property": ["r²SCAN+SOC single point with band energies (36 atoms, 18 k-points, with a search for the band edges over many further k-points): 20 s on 16 vCPUs (AMD EPYC)."]}}